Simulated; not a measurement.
{"formula": "Sr2ZnP2", "space_group": "Cmc2_1", "property": "point defect", "of": {"defect": "La on Sr's site", "site": ["Sr", "4a", 0, 0.0348, 0]}, "method": {"name": "HSE06 supercell at one k-point, with the atoms held where r²SCAN+rVV10 left them after a search in PBEsol, and corrected for its size", "program": "VASP 6.6.1, with our DFT code for the band gap and the permittivities, and pydefect 0.10.1 for the correction"}, "notes": ["Charges from +1 to −1 were calculated, in a supercell of 50 atoms whose images lie 11.1 Å apart. There, at one mean-value k-point, away from Γ, VASP relaxed eleven defect structures with PBEsol, and then, with r²SCAN+rVV10, the best at each charge that the defect held. A relaxation stops, often at its first step in the second functional, once it is predicted to gain under 4 meV more in the first or 8 meV in the second, and that gain is counted. One that runs out of steps may have up to 50 meV left. The size correction (after Kumagai and Oba) uses a static permittivity of 14.3 to 18.2 by axis. Of two sites it is on the one that is lowest at a charge of +1, by 0.25 eV in PBEsol. Its other charges were started only there, and on another site its levels may differ.", "Only the nearest neighbours are listed, so longer bonds may be left out.", "A shallow level's depth isn't the hybrid's own, since the model takes its mass and permittivity from the study in r²SCAN.", "The remaining notes are on the crystal's structure and ground state.", "The gap in r²SCAN+rVV10 is typically 20 to 30% too narrow, by our tests."], "caution": "Some of these results are doubtful; see the notes after them.", "values": {"host_band_gap_eV": 1.54, "stable_charges": [1, 0], "transition_levels": [{"charges": "+1/0", "above_valence_band_eV": 1.52, "below_conduction_band_eV": 0.02, "kind": "shallow donor"}]}, "structure": {"cell": {"a": 4.197, "b": 16.093, "c": 7.395}, "sites": [["Sr", "4a", 0, 0.0348, 0], ["Sr", "4a", 0, 0.2064, 0.3281], ["Zn", "4a", 0, 0.4054, 0.1412], ["P", "4a", 0, 0.165, 0.7215], ["P", "4a", 0, 0.4385, 0.7982]], "relaxed_in": "r²SCAN+rVV10", "starting_structure": "a calculated one from the Alexandria database"}, "ground_state": {"method": "r²SCAN+rVV10", "program": "our DFT code", "energy_above_hull_meV_per_atom": 0, "magnetic_order": "none"}, "notes_on_the_results": {"notes": ["VASP then ran HSE06 on two of the defect's structures and on the perfect cell, with the atoms held. Those are the states that were stable in r²SCAN or might become so, with any other spin that lay lowest in PBEsol but that neither of the two could hold, and the hybrid hasn't tested any other charge. The valence-band top is the perfect cell's highest level, moved by r²SCAN's step from its k-point to the true top, and the gap of 1.5 eV is HSE06's by our DFT code.", "As the Fermi level rises through the gap, the defect's charge goes from +1 to 0. (+1/0) is shallow: no deeper state of its electron was found, and a hydrogen-like model with a calculated band mass of 0.36 free-electron masses binds it by roughly 0.018 eV. No negative state was found to be stable in the gap.", "Counting from the valence-band top, the study from r²SCAN+rVV10's energies, in the same gap, has (+1/0) shallow, about 0.018 eV from the conduction-band bottom by a hydrogen-like model.", "At a charge of +1, it has 5 P at 2.88 to 3.03 Å and 4 Zn at 3.14 to 3.53 Å, where Sr had 5 P at 2.94 to 3.07 Å and 4 Zn at 3.14 to 3.52 Å.", "Where La has a partly filled d or f shell, its levels are less sure, since its structures and spins come from semilocal functionals, and a hybrid too can misplace such a shell. At a charge of −1 the extra electrons spread widely from each of the search's usual starting structures that settled in PBEsol, whose conduction band lies too low. So four distorted starting structures were relaxed again at a k-point where that band lies 0.22 eV higher. None gave a settled structure with those electrons localised in the gap. A DX centre isn't ruled out."], "on_the_method": {"known_error": "Twenty donors' levels were 0.13 eV from measured ones on average, but the eight deeper than 0.1 eV were 0.3 off and the worst 1.2."}}, "run_times": {"this_property": ["Our DFT code, r²SCAN single point, 2 runs (10 atoms): 15 s (160 k-points) and 18 s (48 k-points) on 4 vCPUs (AMD EPYC).", "Our DFT code, r²SCAN single point with band energies, 2 runs (10 atoms, 48 k-points): 11 s (bands at 8 k-points) and 24 s (bands at 66 k-points) on 4 vCPUs (AMD EPYC).", "Our DFT code, HSE06 single point (10 atoms, 80 k-points): 48 s on 16 vCPUs (AMD EPYC).", "Our DFT code, r²SCAN single point with band energies (10 atoms, 80 k-points, bands at 4 k-points): 19 s on 4 vCPUs (Intel Xeon).", "Our DFT code, r²SCAN DFPT Γ-point phonons, permittivity and Born charges with their ground state (10 atoms, 120 k-points, 540-point k-mesh for the density and further k-points of its own for the field's response): 68 s on 16 vCPUs (AMD EPYC).", "pydefect, finite-size charge corrections, 12 runs: 1 to 3 s each on 4 vCPUs, summing to 27 s.", "Its runs, timed or not, include those on the perfect crystal, and the semilocal search for the defect's structures."]}}